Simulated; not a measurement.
{"formula": "Cr2RuIr9", "space_group": "P4/mmm", "property": "altermagnetism and spin splitting", "method": {"name": "r²SCAN", "program": "dft", "known_error": "Its classing of a given order agreed with a second analysis for all 137 antiferromagnets in our tests, so it is as sure as the calculated order and structure."}, "notes": ["The values leave out spin–orbit coupling.", "The remaining notes are on the crystal's structure and ground state.", "r²SCAN puts the magnetic metals Cr, Fe and Co too low in energy beside many of their compounds, so one that has been made can seem unstable, most of all where that element is among its competing phases.", "r²SCAN can give a metal moments that are too large, or that the real one lacks, and can choose the wrong order."], "values": {"is_altermagnet": false, "largest_spin_moment_within_a_sphere_μB": 2.5}, "structure": {"cell": {"a": 3.813, "c": 11.469}, "sites": [["Cr", "2g", 0, 0, 0.337], ["Ru", "1a", 0, 0, 0], ["Ir", "1c", 0.5, 0.5, 0], ["Ir", "2e", 0, 0.5, 0.5], ["Ir", "2h", 0.5, 0.5, 0.3333], ["Ir", "4i", 0, 0.5, 0.1665]], "relaxed_in": "r²SCAN", "starting_structure": "a calculated one from the Alexandria database"}, "ground_state": {"method": "r²SCAN", "program": "dft", "energy_above_hull_meV_per_atom": 5, "magnetic_order": "antiferromagnetic"}, "notes_on_the_results": {"notes": ["In the calculated order, spins are parallel out to 7.63 Å, and opposed in all of the Cr–Cr pairs at 7.73 Å and in none at 8.49 Å. The real crystal's pattern can be another.", "It isn't an altermagnet, since a translation takes one spin's atoms to the other's, which makes the two spins' bands the same at every k-point. None of the orders that were searched is one."]}}